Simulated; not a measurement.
{"formula": "C12H13NO4", "space_group": "P-1", "property": "band gap", "method": {"name": "HSE06, without phonons or spin–orbit coupling, but for the values that name the coupling", "program": "dft", "known_error": ""}, "notes": ["Coordinates of k are in the reciprocal axes of the conventional cell."], "caution": "The crystal's structure or ground state is in some doubt; see the notes after the results.", "values": {"band_gap_eV": 3.11, "gap_type": "indirect", "valence_top_at": "zone-boundary point k = (0.5, 0, 0.5)", "conduction_bottom_at": "zone-boundary point k = (0, 0.5, 0)", "least_direct_gap_eV": 3.47, "least_direct_gap_at": "zone-boundary point k = (0.5, 0, 0)", "band_gap_with_spin_orbit_eV": 3.11}, "structure": {"cell": {"a": 4.931, "b": 9.747, "c": 11.642, "alpha": 83.17, "beta": 75.67, "gamma": 92}, "sites": [["C", "2i", 0.0158, 0.0725, 0.1783], ["C", "2i", 0.0446, 0.0578, 0.7517], ["C", "2i", 0.0751, 0.916, 0.3466], ["C", "2i", 0.1537, 0.7259, 0.4912], ["C", "2i", 0.1358, 0.5441, 0.6449], ["C", "2i", 0.1917, 0.1721, 0.2031], ["C", "2i", 0.1856, 0.6372, 1.0102], ["C", "2i", 0.2118, 0.166, 0.782], ["C", "2i", 0.2543, 1.0166, 0.3703], ["C", "2i", 0.3127, 0.1433, 0.2989], ["C", "2i", 0.3748, 0.1533, 0.8592], ["C", "2i", 0.4803, 0.7229, 0.1195], ["H", "2i", -0.0238, 0.4672, 0.6992], ["H", "2i", 0.0745, 0.6797, 0.9458], ["H", "2i", 0.0735, 0.9074, 0.8978], ["H", "2i", 0.0369, 0.5831, 0.0893], ["H", "2i", 0.2069, 0.2445, 0.5581], ["H", "2i", 0.2391, 0.2721, 0.1484], ["H", "2i", 0.2037, 0.2703, 0.7388], ["H", "2i", 0.208, 0.6113, 0.7013], ["H", "2i", 0.3144, 0.4954, 0.594], ["H", "2i", 0.3443, 0.9956, 0.4457], ["H", "2i", 0.3365, 0.5665, 0.9697], ["H", "2i", 0.4097, 0.0549, 0.9056], ["H", "2i", 0.4488, 0.2207, 0.3201], ["O", "2i", -0.0033, 0.6217, 0.5664], ["O", "2i", 0.3263, 0.754, 0.0401], ["O", "2i", 0.3992, 0.7555, 0.487], ["O", "2i", 0.4919, 0.6043, 0.1649], ["N", "2i", 0.0012, 0.2101, 0.5783]], "relaxed_in": "r²SCAN+rVV10", "starting_structure": "a measured one from the Crystallography Open Database"}, "ground_state": {"method": "r²SCAN+rVV10", "program": "dft", "energy_above_hull_meV_per_atom": 201, "band_gap_eV": 2.42, "magnetic_order": "none"}, "notes_on_the_results": {"notes": ["Spin–orbit coupling doesn't change the gap in r²SCAN on this structure, and so is taken not to change HSE06's.", "The remaining notes are on the crystal's structure and ground state.", "The crystal's relaxation moved far from the starting structure.", "Its volume ends 11% smaller and its cell's b ends 6% shorter than in the measured structure from which it began. The calculation leaves out thermal and zero-point expansion."]}, "run_times": {"this_property": ["HSE06 single point with band energies (60 atoms, 20 k-points, bands at 7 k-points): 41 s on 32 vCPUs (Intel Xeon).", "r²SCAN single point, 2 runs (60 atoms): 8 s (20 k-points) and 45 s (84 k-points) on 16 vCPUs (Intel Xeon).", "r²SCAN single point with band energies, 3 runs (60 atoms, 20 k-points): from 12 s (bands at 15 k-points) to 30 s (bands at 104 k-points) on 16 vCPUs (Intel Xeon), summing to 65 s.", "r²SCAN+SOC single point with band energies (60 atoms, 20 k-points, with a search for the band edges over many further k-points): 39 s on 16 vCPUs (Intel Xeon).", "Together these used 64 vCPU-minutes.", "Of these, the runs added for a study of the band edges with spin–orbit coupling (methods run: r²SCAN, r²SCAN+SOC) used 42 vCPU-minutes.", "A calculation may also rest on runs that weren't added for it."]}}